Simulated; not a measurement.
{"formula": "Tm6UO12", "space_group": "R-3", "property": "point defect", "of": {"defect": "Zr on Tm's site"}, "method": {"name": "HSE06 supercell at one k-point, with the atoms held where r²SCAN left them after a search in PBEsol, and corrected for its size", "program": "VASP 6.6.1, with our DFT code for the band gap and the permittivities, and pydefect 0.10.1 for the correction"}, "notes": ["Charges from +1 to −1 were calculated, in a supercell of 76 atoms whose images lie 9.8 Å apart. There, at one mean-value k-point, away from Γ, VASP relaxed ten defect structures with PBEsol, and then, with r²SCAN, the best at each charge that the defect held. A relaxation stops, often at its first step in the second functional, once it is predicted to gain under 4 meV more in the first or 8 meV in the second, and that gain is counted. One that runs out of steps may have up to 50 meV left. The size correction (after Kumagai and Oba) uses a static permittivity of 13.9 to 15.1 by axis.", "Only the nearest neighbours are listed, so longer bonds may be left out.", "The remaining notes are on the crystal's structure and ground state.", "Tm is calculated as trivalent, with its 4f electrons held in the core, so their moment and levels are left out. Its PAW file is pslibrary's, regenerated with an added f projector that was set by agreement with VASP.", "Tm's empty 4f level may really lie below the conduction band, and narrow the gap.", "Where empty 5f levels set the gap, that in r²SCAN can be far narrower than a hybrid functional's, and we haven't tested it against measurement.", "With spin–orbit coupling a gap in r²SCAN is usually too narrow, so it needn't be nearer the real one than the gap without.", "The ground state's values with spin–orbit coupling are our DFT code's without it, plus the changes that VASP finds in r²SCAN, since our DFT code can't add it with our PAW files that hold 4f electrons in the core."], "caution": "Some of these results are doubtful; see the notes after them.", "structure": {"cell": {"a": 9.787, "c": 9.18}, "sites": [["Tm", "18f", 0.0356, 0.2499, 0.6403], ["U", "3a", 0, 0, 0], ["O", "18f", 0.029, 0.2187, 0.3964], ["O", "18f", 0.0331, 0.1976, 0.8851]], "relaxed_in": "r²SCAN", "starting_structure": "a calculated one from the Open Quantum Materials Database"}, "values": {"host_band_gap_eV": 3.72, "stable_charges": [1, 0], "further_charges_may_be_stable": true, "transition_levels": [{"charges": "+1/0", "above_valence_band_eV": 2.48, "below_conduction_band_eV": 1.24}]}, "ground_state": {"method": "r²SCAN", "program": "our DFT code", "energy_above_hull_meV_per_atom": 0, "magnetic_order_without_4f_moments": "none"}, "notes_on_the_results": {"notes": ["VASP then ran HSE06 on two of the defect's structures and on the perfect cell, with the atoms held. Those are the states that were stable in r²SCAN or might become so, with any other spin that lay lowest in PBEsol but that neither of the two could hold, and the hybrid hasn't tested any other charge. The valence-band top is the perfect cell's highest level, moved by r²SCAN's step from its k-point to the true top, and the gap of 3.7 eV is HSE06's by our DFT code. These values leave out spin–orbit coupling, which narrows the ground state's gap by 0.18 eV. The 4f electrons of Tm are held in the core, so any band edge, level or trapping that they would bring is left out.", "As the Fermi level rises through the gap, the defect's charge goes from +1 to 0. (+1/0) lies 2.48 eV above the valence-band top and 1.24 eV below the conduction-band bottom. No negative state was found to be stable in the gap (but no starting structure put a second electron into the first one's distortion).", "Counting from the valence-band top, the study from r²SCAN's energies, in the same gap, has (+1/0) at 2.68 eV. That study's energy at a charge of 0 isn't plain r²SCAN's, whose self-interaction tends to spread a carrier. The trapped electron's energy is taken from its orbital, as calculated in the same structure without that carrier.", "At a charge of +1, it has 6 O at 2.07 to 2.22 Å, where Tm had 6 O at 2.17 to 2.30 Å. At a charge of 0, with one unpaired electron and 90% of the atoms' spin on one U, it has 6 O at 2.08 to 2.23 Å, where Tm had 6 O at 2.17 to 2.30 Å.", "With self-interaction taken out, the study in r²SCAN traps an electron 1.04 eV from the conduction-band bottom, at a charge of 0. Methods can differ by half an eV or more on such a carrier, even on one structure.", "Where Zr has a partly filled d or f shell, its levels are less sure, since its structures and spins come from semilocal functionals, and a hybrid too can misplace such a shell. Much of the conduction-band bottom lies on U, whose 5f levels r²SCAN misplaces, so the defect's levels are less sure than usual. At a charge of −1 the extra electrons spread widely from each of the search's usual starting structures that settled in PBEsol, whose conduction band lies too low. A DX centre isn't ruled out.", "HSE06 often makes so wide a gap too narrow, by a few tenths of an eV or, in the widest, by over 2 eV, so levels may lie further from one edge or both than is given, and one just inside the true gap may be missed.", "The remaining notes are on the crystal's structure and ground state.", "The ground state's band edges weren't searched for again with spin–orbit coupling, so its gap with that may be too wide."], "on_the_method": {"known_error": "Twenty donors' levels were 0.13 eV from measured ones on average, but the eight deeper than 0.1 eV were 0.3 off and the worst 1.2."}}, "run_times": {"this_property": ["Our DFT code, r²SCAN single point (19 atoms, 54 k-points): 11 s on 4 vCPUs (AMD EPYC).", "Our DFT code, HSE06 single point with band energies (19 atoms, 54 k-points, bands at 1 k-point): 93 s on 16 vCPUs (AMD EPYC).", "Our DFT code, r²SCAN single point with band energies (19 atoms, 100 k-points, bands at 4 k-points): 16 s on 4 vCPUs (AMD EPYC).", "Our DFT code, r²SCAN DFPT Γ-point phonons, permittivity and Born charges with their ground state (19 atoms, 81 k-points, 200-point k-mesh for the field's response in a reduced basis): 10 min on 16 vCPUs (AMD EPYC).", "pydefect, finite-size charge corrections, 18 runs: 2 to 3 s each on 4 vCPUs, summing to 38 s.", "Its runs, timed or not, include those on the perfect crystal, and the semilocal search for the defect's structures."]}}